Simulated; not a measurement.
{"material": "CoAl on AlN(0001)", "family": "contacts to nitride semiconductors", "design": {"semiconductor": "AlN", "face": "(0001)", "contact": "CoAl"}, "name": "CoAl on AlN(0001)", "semiconductor": "AlN", "semiconductor_face": "(0001)", "contact": "CoAl", "contact_structure": "CsCl type", "contact_space_group": "Pm-3m", "spin": "none, so any magnetic order is left out", "terminating_element": null, "segregated_element": null, "method": "Periodic cells of alternating semiconductor and contact, each with two interfaces and its own orientation of the contact, which takes the strain. The learned potential PET-MAD chose each cell's endings and arrangement. Our DFT code then relaxed all but the semiconductor's middle in r²SCAN (PAW, 480 eV). A barrier joins r²SCAN's Fermi level to the bulk's HSE06 band edges through the electrostatic potential in that middle, with spin–orbit coupling in the valence edge. It is the named face's, and the interface energy is the mean of that face's and the opposite one's. The interface energy is against the bulk semiconductor and the strained contact, whose strain energy is the learned potential's, at the chemical potentials given, which are in the middle of any range that is left free, and against the pure element for any added atoms. That with no reservoir has each cell at the potentials that favour it least, of those that the two crystals allow. A relaxation has settled once its forces are under 0.12 eV/Å and the next step promises under 0.03 eV, or once they are under 0.35 eV/Å and two steps have gained under 0.03 eV.", "check_against_measurements": {"summary": "This method failed its comparison with measurements on such contacts. Against published electron barriers of 13 contacts on GaN and AlN, it was 1.16 eV off (root mean square), though studies of n-type and p-type layers differ by more than that among themselves. Within one study, the difference between two contacts was 1.00 eV off, which is worse than the 0.42 eV of predicting none. AlGaN₂, BN, most compounds and interface energies are unchecked. That comparison came before the search was made to favour stoichiometric faces, and a rerun of most of its cases was still worse than predicting none. The calculated gaps of GaN and AlN are 3.15 and 5.61 eV, against a measured 3.43 (Liu et al., MRS Proceedings) and 6.02 (Physical Review B 82, 075208, 2010). So these values are this method's, and aren't known to be a real contact's.", "properties": {}}, "notes": ["on this polar face the barrier is rough, as the potential's slope in the semiconductor's middle is followed in a straight line to the face", "every interface is clean and at 0 K; the search lets the outer 3 to 4 Å of each crystal mix, which for a reactive metal can take up most or all of the contact, as that may be only 11 Å thick", "the search is short and can miss the lowest arrangement, and the barriers have no image lowering or band bending", "the k-mesh is shifted to leave out the zone's centre, so states at a band's very edge aren't sampled; a negative barrier means that the Fermi level lies in the band, and its size is rough", "VASP supplied the band edges' small steps from the k-mesh to the true extrema, and the spin–orbit shift", "in choosing the cells, any more or less N than a stoichiometric face has was priced at whichever end of the semiconductor's range of chemical potentials favours it least", "the search could add or remove outer atoms, so the element that meets the contact needn't be the one that usually ends this face"], "electron_barrier_eV": 2.43, "hole_barrier_eV": 3.18, "hse06_band_gap_eV": 5.61, "interface_energy_J_per_m2": 1.68, "interface_energy_with_no_reservoir_J_per_m2": 2.1, "values_are": "means over the cells", "cells_without_a_result": 0, "barrier_standard_error_eV": 0.16, "barrier_standard_error_is": "from the 0.27 eV by which such a contact's cells usually scatter", "chemical_potentials_against_the_elements_eV": {"Al": -0.54, "N": -2.72, "Co": -0.54}, "cells": [{"contact_face": "(100)", "contact_strains_percent": [-1.0, -4.8], "area_angstrom2": 75.2, "formula": "Al131Co43N81", "electron_barrier_eV": 2.37, "hole_barrier_eV": 3.24, "interface_energy_J_per_m2": 1.7, "rough_electron_barrier_at_the_opposite_face_eV": 1.74, "k_mesh": [6, 2, 1], "largest_force_eV_per_angstrom": 0.086, "relaxation_settled": true, "thickest_mixed_layer_angstrom": 0.0, "contact_atoms": 93, "contact_atoms_over_3.6_angstrom_from_the_semiconductors": 69, "structure_from_the_learned_potential": {"lattice_angstrom": [[0.0, 5.38, 0.0], [-13.977, -2.69, 0.0], [-6.109, 1.298, 36.903]], "species": ["Al", "Al", "Al", "Al", "Al", "Al", "Al", "Al", "Al", "Al", "Co", "Co", "Co", "Co", "Co", "Co", "Co", "Co", "Co", "Co", "Al", "Al", "Al", "Al", "Al", "Al", "Al", "Al", "Al", "Al", "N", "N", "N", "N", "N", "N", "N", "N", "N", "Al", "Al", "Al", "Al", "Al", "Al", "Al", "Al", "Al", "N", "N", "N", "N", "N", "N", "N", "N", "N", "Al", "Al", "Al", "Al", "Al", "Al", "Al", "Al", "Al", "N", "N", "N", "N", "N", "N", "N", "N", "N", "Al", "Al", "Al", "Al", "Al", "Al", "Al", "Al", "Al", "N", "N", "N", "N", "N", "N", "N", "N", "N", "Al", "Al", "Al", "Al", "Al", "Al", "Al", "Al", "Al", "N", "N", "N", "N", "N", "N", "N", "N", "N", "Al", "Al", "Al", "Al", "Al", "Al", "Al", "Al", "Al", "N", "N", "N", "N", "N", "N", "N", "N", "N", "Al", "Al", "Al", "Al", "Al", "Al", "Al", "Al", "Al", "N", "N", "N", "N", "N", "N", "N", "N", "N", "Al", "Al", "Al", "Al", "Al", "Al", "Al", "Al", "Al", "N", "N", "N", "N", "N", "N", "N", "N", "N", "Al", "Al", "Al", "Al", "Al", "Al", "Al", "Al", "Al", "N", "N", "N", "N", "N", "N", "N", "N", "N", "Al", "Al", "Al", "Al", "Al", "Al", "Al", "Al", "Al", "Co", "Co", "Co", "Al", "Al", "Al", "Al", "Al", "Al", "Al", "Al", "Al", "Al", "Co", "Co", "Co", "Co", "Co", "Co", "Co", "Co", "Co", "Co", "Al", "Al", "Al", "Al", "Al", "Al", "Al", "Al", "Al", "Al", "Co", "Co", "Co", "Co", "Co", "Co", "Co", "Co", "Co", "Co", "Al", "Al", "Al", "Al", "Al", "Al", "Al", "Al", "Al", "Al", "Co", "Co", "Co", "Co", "Co", "Co", "Co", "Co", "Co", "Co"], "cartesian_positions_angstrom": [[-6.356, 0.071, -15.176], [-9.161, 0.07, -15.178], [-6.36, 2.76, -15.158], [-9.156, 2.76, -15.159], [-3.566, 0.071, -15.136], [-11.955, 0.07, -15.138], [-3.568, 2.76, -15.125], [-11.953, 2.76, -15.127], [-0.774, 2.76, -15.113], [-0.774, 0.07, -15.113], [-7.76, 1.382, -13.702], [-7.759, -1.244, -13.699], [-4.984, 1.396, -13.664], [-10.536, 1.395, -13.667], [-4.981, 4.122, -13.661], [-10.538, -1.259, -13.664], [-2.184, 1.408, -13.634], [-13.338, 1.408, -13.636], [-13.343, -1.273, -13.634], [-2.18, 4.107, -13.631], [-6.467, 2.771, -12.285], [-9.05, 2.771, -12.285], [-6.325, 0.07, -12.221], [-9.202, 0.07, -12.222], [-3.781, 2.766, -12.201], [-11.74, 2.765, -12.202], [-12.078, 0.07, -12.192], [-3.448, 0.071, -12.19], [-0.967, 2.761, -12.175], [-0.58, 0.071, -12.176], [-7.765, 2.699, -10.431], [-4.604, 2.694, -10.339], [-10.925, 2.694, -10.339], [-6.222, -0.006, -10.293], [-9.305, -0.006, -10.294], [-1.49, 2.69, -10.279], [-0.061, 0.0, -10.279], [-12.384, -0.001, -10.274], [-3.144, -0.001, -10.273], [-7.764, -0.904, -9.689], [-6.189, 1.775, -9.683], [-9.34, 1.775, -9.683], [-4.673, 4.474, -9.662], [-10.856, -0.906, -9.663], [-3.062, 1.777, -9.646], [-12.467, 1.777, -9.647], [-1.588, 4.47, -9.64], [-13.941, -0.91, -9.64], [-6.212, 1.799, -7.815], [-9.317, 1.799, -7.815], [-7.764, -0.904, -7.809], [-4.667, 4.479, -7.787], [-10.861, -0.9, -7.787], [-3.098, 1.792, -7.778], [-12.431, 1.792, -7.779], [-13.964, -0.9, -7.769], [-1.565, 4.48, -7.769], [-6.217, -0.002, -7.176], [-9.313, -0.002, -7.176], [-7.765, 2.692, -7.176], [-4.656, 2.69, -7.168], [-10.874, 2.69, -7.168], [-3.114, -0.003, -7.157], [-12.415, -0.003, -7.157], [-0.008, -0.002, -7.154], [-1.545, 2.687, -7.154], [-12.419, -0.002, -5.278], [-9.314, 0.002, -5.292], [-10.867, 2.688, -5.286], [-6.215, 0.002, -5.292], [-7.765, 2.689, -5.293], [-3.111, -0.002, -5.278], [-4.662, 2.687, -5.286], [-0.001, -0.003, -5.275], [-1.552, 2.687, -5.275], [0.002, 1.792, -4.669], [-10.867, -0.898, -4.672], [-12.422, 1.792, -4.67], [-7.765, -0.897, -4.674], [-9.317, 1.792, -4.672], [-4.662, 4.482, -4.672], [-6.213, 1.792, -4.672], [-1.555, 4.481, -4.669], [-3.107, 1.792, -4.67], [0.0, 1.793, -2.781], [-10.871, -0.897, -2.781], [-12.424, 1.793, -2.781], [-7.765, -0.897, -2.781], [-9.318, 1.793, -2.781], [-4.659, 4.483, -2.781], [-6.212, 1.793, -2.781], [-1.553, 4.483, -2.781], [-3.106, 1.793, -2.781], [-12.424, 0.0, -2.193], [-9.318, 0.0, -2.193], [-10.871, 2.69, -2.193], [-6.212, 0.0, -2.193], [-7.765, 2.69, -2.193], [-3.106, 0.0, -2.193], [-4.659, 2.69, -2.193], [0.0, 0.0, -2.193], [-1.553, 2.69, -2.193], [-12.424, 0.0, -0.294], [-9.318, 0.0, -0.294], [-10.871, 2.69, -0.294], [-6.212, 0.0, -0.294], [-7.765, 2.69, -0.294], [-3.106, 0.0, -0.294], [-4.659, 2.69, -0.294], [0.0, 0.0, -0.294], [-1.553, 2.69, -0.294], [0.0, 1.793, 0.294], [-10.871, -0.897, 0.294], [-12.424, 1.793, 0.294], [-7.765, -0.897, 0.294], [-9.318, 1.793, 0.294], [-4.659, 4.483, 0.294], [-6.212, 1.793, 0.294], [-1.553, 4.483, 0.294], [-3.106, 1.793, 0.294], [0.0, 1.793, 2.193], [-10.871, -0.897, 2.193], [-12.424, 1.793, 2.193], [-7.765, -0.897, 2.193], [-9.318, 1.793, 2.193], [-4.659, 4.483, 2.193], [-6.212, 1.793, 2.193], [-1.553, 4.483, 2.193], [-3.106, 1.793, 2.193], [-12.424, 0.0, 2.781], [-9.318, 0.0, 2.781], [-10.871, 2.69, 2.781], [-6.212, 0.0, 2.781], [-7.765, 2.69, 2.781], [-3.106, 0.0, 2.781], [-4.659, 2.69, 2.781], [0.0, 0.0, 2.781], [-1.553, 2.69, 2.781], [-12.426, -0.002, 4.68], [-9.309, -0.0, 4.691], [-10.868, 2.687, 4.684], [-6.207, 0.005, 4.699], [-7.758, 2.692, 4.694], [-3.11, 0.001, 4.699], [-4.664, 2.694, 4.7], [-0.006, -0.002, 4.687], [-1.56, 2.69, 4.699], [-0.001, 1.792, 5.246], [-10.868, -0.896, 5.238], [-12.426, 1.791, 5.239], [-7.754, -0.897, 5.266], [-9.31, 1.796, 5.252], [-4.662, 4.484, 5.279], [-6.212, 1.795, 5.28], [-1.559, 4.485, 5.262], [-3.118, 1.794, 5.268], [-10.87, -0.896, 7.141], [-12.429, 1.788, 7.146], [-13.971, -0.901, 7.16], [-9.313, 1.798, 7.169], [-7.748, -0.896, 7.19], [-3.122, 1.794, 7.194], [-1.553, 4.486, 7.195], [-4.657, -0.891, 7.212], [-6.217, 1.8, 7.215], [-10.881, 2.693, 7.688], [-9.318, -0.006, 7.698], [-1.552, 2.673, 7.708], [-13.961, 2.692, 7.709], [-12.415, -0.001, 7.705], [-3.107, 0.007, 7.752], [-7.774, 2.698, 7.757], [-4.668, 2.699, 7.785], [-6.208, 0.008, 7.785], [-9.336, -0.013, 9.599], [-10.903, 2.687, 9.591], [-1.536, 2.655, 9.62], [-12.401, -0.006, 9.624], [-13.944, 2.688, 9.644], [-3.082, 0.005, 9.699], [-7.805, 2.706, 9.704], [-4.673, 2.71, 9.73], [-6.204, 0.021, 9.729], [-1.503, 4.418, 10.117], [-9.412, 1.753, 10.147], [-12.385, 1.772, 10.218], [-13.948, -0.875, 10.222], [-10.862, -0.924, 10.197], [-3.095, 1.835, 10.275], [-7.794, -0.839, 10.276], [-6.236, 1.817, 10.319], [-4.651, -0.873, 10.333], [-13.966, 2.687, 11.726], [-8.073, 2.707, 11.745], [-2.813, 0.017, 11.769], [-9.658, -1.326, 12.974], [-12.457, -1.339, 12.97], [-9.642, 1.373, 12.995], [-12.47, 1.37, 13.018], [-1.33, 1.396, 13.052], [-1.34, 4.021, 13.071], [-4.114, 1.376, 13.093], [-6.838, -1.297, 13.099], [-4.114, 4.043, 13.109], [-6.837, 1.345, 13.107], [-11.066, 0.024, 14.447], [-8.268, 2.72, 14.49], [-13.864, -2.664, 14.479], [-2.715, 0.026, 14.53], [-11.06, 2.714, 14.505], [-13.871, 0.018, 14.516], [-5.45, 2.714, 14.571], [-8.287, 0.025, 14.559], [-5.51, 0.025, 14.577], [-2.686, 2.71, 14.578], [-6.89, -1.322, 15.995], [-9.684, -1.32, 15.955], [-12.459, -1.32, 15.941], [-1.281, 1.366, 15.969], [-4.089, 1.367, 16.008], [-6.892, 1.374, 15.994], [-9.684, 1.37, 15.956], [-12.46, 1.367, 15.942], [-1.28, 4.06, 15.967], [-4.087, 4.061, 16.007], [-8.289, 0.024, 17.437], [-11.071, 0.024, 17.419], [-13.856, 0.023, 17.416], [-2.683, 2.713, 17.439], [-5.492, 2.714, 17.45], [-8.287, 2.715, 17.418], [-11.07, 2.714, 17.417], [-13.858, -2.666, 17.398], [-2.682, 0.024, 17.421], [-5.491, 0.024, 17.45], [-6.889, -1.32, 18.881], [-9.676, -1.321, 18.867], [-12.464, -1.321, 18.853], [-1.284, 1.369, 18.855], [-4.09, 1.369, 18.876], [-6.89, 1.369, 18.881], [-9.676, 1.37, 18.867], [-12.464, 1.369, 18.852], [-1.284, 4.058, 18.855], [-4.089, 4.059, 18.876], [-8.281, 0.023, 20.321], [-11.068, 0.022, 20.302], [-13.864, 0.022, 20.289], [-2.69, 2.712, 20.301], [-5.489, 2.713, 20.321], [-8.28, 2.715, 20.318], [-11.068, 2.715, 20.301], [-13.865, -2.665, 20.284], [-2.689, 0.025, 20.296], [-5.488, 0.024, 20.321]]}, "structure_relaxed_in_r2scan": {"lattice_angstrom": [[0.0, 5.38, 0.0], [-13.977, -2.69, 0.0], [-6.107, 1.308, 36.9]], "species": ["Al", "Al", "Al", "Al", "Al", "Al", "Al", "Al", "Al", "Al", "Co", "Co", "Co", "Co", "Co", "Co", "Co", "Co", "Co", "Co", "Al", "Al", "Al", "Al", "Al", "Al", "Al", "Al", "Al", "Al", "N", "N", "N", "N", "N", "N", "N", "N", "N", "Al", "Al", "Al", "Al", "Al", "Al", "Al", "Al", "Al", "N", "N", "N", "N", "N", "N", "N", "N", "N", "Al", "Al", "Al", "Al", "Al", "Al", "Al", "Al", "Al", "N", "N", "N", "N", "N", "N", "N", "N", "N", "Al", "Al", "Al", "Al", "Al", "Al", "Al", "Al", "Al", "N", "N", "N", "N", "N", "N", "N", "N", "N", "Al", "Al", "Al", "Al", "Al", "Al", "Al", "Al", "Al", "N", "N", "N", "N", "N", "N", "N", "N", "N", "Al", "Al", "Al", "Al", "Al", "Al", "Al", "Al", "Al", "N", "N", "N", "N", "N", "N", "N", "N", "N", "Al", "Al", "Al", "Al", "Al", "Al", "Al", "Al", "Al", "N", "N", "N", "N", "N", "N", "N", "N", "N", "Al", "Al", "Al", "Al", "Al", "Al", "Al", "Al", "Al", "N", "N", "N", "N", "N", "N", "N", "N", "N", "Al", "Al", "Al", "Al", "Al", "Al", "Al", "Al", "Al", "N", "N", "N", "N", "N", "N", "N", "N", "N", "Al", "Al", "Al", "Al", "Al", "Al", "Al", "Al", "Al", "Co", "Co", "Co", "Al", "Al", "Al", "Al", "Al", "Al", "Al", "Al", "Al", "Al", "Co", "Co", "Co", "Co", "Co", "Co", "Co", "Co", "Co", "Co", "Al", "Al", "Al", "Al", "Al", "Al", "Al", "Al", "Al", "Al", "Co", "Co", "Co", "Co", "Co", "Co", "Co", "Co", "Co", "Co", "Al", "Al", "Al", "Al", "Al", "Al", "Al", "Al", "Al", "Al", "Co", "Co", "Co", "Co", "Co", "Co", "Co", "Co", "Co", "Co"], "cartesian_positions_angstrom": [[-6.353, 0.073, -15.164], [-9.166, 0.073, -15.166], [-6.362, 2.763, -15.145], [-9.157, 2.763, -15.146], [-3.563, 0.073, -15.113], [-11.959, 0.073, -15.116], [-3.57, 2.762, -15.099], [-11.952, 2.762, -15.103], [-0.776, 2.762, -15.083], [-0.774, 0.073, -15.084], [-7.761, 1.377, -13.697], [-7.76, -1.23, -13.689], [-4.987, 1.394, -13.647], [-10.534, 1.394, -13.648], [-4.981, 4.131, -13.64], [-10.54, -1.249, -13.644], [-2.189, 1.411, -13.601], [-13.333, 1.412, -13.606], [-13.343, -1.268, -13.603], [-2.18, 4.112, -13.6], [-6.471, 2.771, -12.334], [-9.047, 2.771, -12.333], [-6.325, 0.071, -12.205], [-9.2, 0.071, -12.206], [-3.795, 2.766, -12.194], [-11.727, 2.766, -12.195], [-12.08, 0.07, -12.171], [-3.444, 0.071, -12.169], [-0.975, 2.76, -12.157], [-0.572, 0.07, -12.157], [-7.766, 2.693, -10.366], [-4.577, 2.693, -10.287], [-10.952, 2.692, -10.287], [-6.223, -0.006, -10.266], [-9.306, -0.007, -10.267], [-1.477, 2.692, -10.238], [-0.075, 0.002, -10.238], [-12.381, 0.001, -10.24], [-3.148, 0.001, -10.238], [-7.765, -0.904, -9.694], [-6.183, 1.78, -9.694], [-9.347, 1.779, -9.694], [-4.673, 4.475, -9.666], [-10.856, -0.905, -9.666], [-3.048, 1.777, -9.644], [-12.481, 1.777, -9.645], [-1.594, 4.47, -9.64], [-13.934, -0.91, -9.639], [-6.208, 1.801, -7.795], [-9.322, 1.8, -7.795], [-7.765, -0.9, -7.785], [-4.669, 4.481, -7.763], [-10.86, -0.898, -7.763], [-3.091, 1.792, -7.751], [-12.438, 1.791, -7.751], [-13.96, -0.901, -7.742], [-1.569, 4.479, -7.742], [-6.217, 0.002, -7.186], [-9.312, 0.001, -7.186], [-7.765, 2.692, -7.191], [-4.653, 2.69, -7.179], [-10.876, 2.69, -7.179], [-3.116, -0.003, -7.163], [-12.413, -0.003, -7.163], [-0.011, -0.003, -7.16], [-1.541, 2.687, -7.16], [-12.418, -0.001, -5.267], [-9.314, 0.004, -5.283], [-10.869, 2.688, -5.278], [-6.216, 0.004, -5.283], [-7.765, 2.689, -5.287], [-3.111, -0.001, -5.267], [-4.661, 2.688, -5.278], [-0.002, -0.002, -5.264], [-1.551, 2.688, -5.264], [0.003, 1.792, -4.676], [-10.866, -0.897, -4.682], [-12.423, 1.793, -4.679], [-7.765, -0.896, -4.685], [-9.316, 1.794, -4.682], [-4.664, 4.483, -4.682], [-6.213, 1.794, -4.682], [-1.556, 4.482, -4.676], [-3.107, 1.793, -4.679], [0.0, 1.793, -2.781], [-10.871, -0.897, -2.781], [-12.424, 1.793, -2.781], [-7.765, -0.897, -2.781], [-9.318, 1.793, -2.781], [-4.659, 4.483, -2.781], [-6.212, 1.793, -2.781], [-1.553, 4.483, -2.781], [-3.106, 1.793, -2.781], [-12.424, 0.0, -2.193], [-9.318, 0.0, -2.193], [-10.871, 2.69, -2.193], [-6.212, 0.0, -2.193], [-7.765, 2.69, -2.193], [-3.106, 0.0, -2.193], [-4.659, 2.69, -2.193], [0.0, 0.0, -2.193], [-1.553, 2.69, -2.193], [-12.424, 0.0, -0.294], [-9.318, 0.0, -0.294], [-10.871, 2.69, -0.294], [-6.212, 0.0, -0.294], [-7.765, 2.69, -0.294], [-3.106, 0.0, -0.294], [-4.659, 2.69, -0.294], [0.0, 0.0, -0.294], [-1.553, 2.69, -0.294], [0.0, 1.793, 0.294], [-10.871, -0.897, 0.294], [-12.424, 1.793, 0.294], [-7.765, -0.897, 0.294], [-9.318, 1.793, 0.294], [-4.659, 4.483, 0.294], [-6.212, 1.793, 0.294], [-1.553, 4.483, 0.294], [-3.106, 1.793, 0.294], [0.0, 1.793, 2.193], [-10.871, -0.897, 2.193], [-12.424, 1.793, 2.193], [-7.765, -0.897, 2.193], [-9.318, 1.793, 2.193], [-4.659, 4.483, 2.193], [-6.212, 1.793, 2.193], [-1.553, 4.483, 2.193], [-3.106, 1.793, 2.193], [-12.424, 0.0, 2.781], [-9.318, 0.0, 2.781], [-10.871, 2.69, 2.781], [-6.212, 0.0, 2.781], [-7.765, 2.69, 2.781], [-3.106, 0.0, 2.781], [-4.659, 2.69, 2.781], [0.0, 0.0, 2.781], [-1.553, 2.69, 2.781], [-12.425, -0.006, 4.668], [-9.311, -0.003, 4.676], [-10.869, 2.683, 4.671], [-6.208, 0.002, 4.684], [-7.76, 2.689, 4.679], [-3.109, -0.001, 4.684], [-4.663, 2.692, 4.685], [-0.005, -0.005, 4.673], [-1.559, 2.688, 4.684], [-0.001, 1.788, 5.26], [-10.868, -0.901, 5.251], [-12.426, 1.787, 5.253], [-7.755, -0.9, 5.277], [-9.311, 1.792, 5.265], [-4.661, 4.483, 5.288], [-6.213, 1.793, 5.289], [-1.558, 4.483, 5.274], [-3.117, 1.791, 5.279], [-10.87, -0.906, 7.134], [-12.43, 1.781, 7.14], [-13.973, -0.908, 7.153], [-9.314, 1.79, 7.159], [-7.752, -0.902, 7.178], [-3.122, 1.79, 7.182], [-1.554, 4.481, 7.181], [-4.657, -0.895, 7.196], [-6.22, 1.794, 7.197], [-10.88, 2.684, 7.721], [-9.32, -0.014, 7.734], [-1.552, 2.669, 7.739], [-13.963, 2.685, 7.747], [-12.413, -0.012, 7.738], [-3.106, 0.002, 7.786], [-7.776, 2.69, 7.789], [-4.672, 2.693, 7.804], [-6.209, 0.002, 7.805], [-9.338, -0.026, 9.611], [-10.901, 2.666, 9.598], [-1.539, 2.649, 9.624], [-12.391, -0.023, 9.627], [-13.948, 2.676, 9.643], [-3.082, -0.003, 9.689], [-7.806, 2.692, 9.692], [-4.682, 2.699, 9.714], [-6.201, 0.009, 9.715], [-1.504, 4.406, 10.17], [-9.411, 1.736, 10.196], [-12.387, 1.75, 10.242], [-13.942, -0.875, 10.268], [-10.855, -0.957, 10.296], [-3.106, 1.836, 10.315], [-7.789, -0.846, 10.307], [-6.238, 1.799, 10.356], [-4.652, -0.89, 10.352], [-13.944, 2.695, 11.732], [-8.061, 2.716, 11.747], [-2.842, 0.021, 11.763], [-9.669, -1.318, 12.966], [-12.435, -1.325, 12.973], [-9.635, 1.394, 13.017], [-12.462, 1.391, 13.043], [-1.327, 1.398, 13.055], [-1.339, 4.045, 13.079], [-4.113, 1.395, 13.11], [-6.85, -1.283, 13.118], [-4.124, 4.061, 13.129], [-6.832, 1.366, 13.126], [-11.063, 0.039, 14.462], [-8.265, 2.735, 14.509], [-13.867, -2.648, 14.492], [-2.712, 0.04, 14.54], [-11.055, 2.729, 14.521], [-13.867, 0.031, 14.521], [-5.452, 2.729, 14.59], [-8.293, 0.038, 14.566], [-5.507, 0.039, 14.593], [-2.681, 2.725, 14.587], [-6.892, -1.307, 16.012], [-9.685, -1.305, 15.972], [-12.453, -1.304, 15.955], [-1.278, 1.381, 15.982], [-4.088, 1.382, 16.024], [-6.894, 1.386, 16.01], [-9.684, 1.382, 15.973], [-12.455, 1.377, 15.957], [-1.276, 4.072, 15.98], [-4.086, 4.073, 16.025], [-8.287, 0.038, 17.464], [-11.067, 0.037, 17.447], [-13.856, 0.036, 17.438], [-2.682, 2.727, 17.461], [-5.492, 2.727, 17.475], [-8.285, 2.728, 17.443], [-11.068, 2.726, 17.443], [-13.857, -2.653, 17.418], [-2.682, 0.037, 17.441], [-5.492, 0.038, 17.475], [-6.888, -1.308, 18.907], [-9.674, -1.308, 18.89], [-12.462, -1.308, 18.872], [-1.283, 1.382, 18.874], [-4.09, 1.382, 18.897], [-6.889, 1.382, 18.907], [-9.674, 1.382, 18.891], [-12.461, 1.381, 18.871], [-1.283, 4.07, 18.873], [-4.09, 4.071, 18.898], [-8.277, 0.035, 20.358], [-11.063, 0.035, 20.336], [-13.863, 0.036, 20.316], [-2.692, 2.724, 20.332], [-5.489, 2.725, 20.356], [-8.278, 2.727, 20.354], [-11.064, 2.728, 20.33], [-13.864, -2.653, 20.309], [-2.691, 0.038, 20.325], [-5.488, 0.037, 20.356]]}}, {"contact_face": "(100)", "contact_strains_percent": [-3.8, -4.8], "area_angstrom2": 58.5, "formula": "Al103Co34N63", "electron_barrier_eV": 2.57, "hole_barrier_eV": 3.03, "interface_energy_J_per_m2": 1.68, "rough_electron_barrier_at_the_opposite_face_eV": 1.59, "k_mesh": [6, 4, 1], "largest_force_eV_per_angstrom": 0.063, "relaxation_settled": true, "thickest_mixed_layer_angstrom": 0.0, "contact_atoms": 74, "contact_atoms_over_3.6_angstrom_from_the_semiconductors": 55, "structure_from_the_learned_potential": {"lattice_angstrom": [[0.0, 5.38, 0.0], [-10.871, -2.69, 0.0], [-3.701, -1.402, 37.052]], "species": ["Al", "Al", "Al", "Al", "Al", "Al", "Al", "Al", "Co", "Co", "Co", "Co", "Co", "Co", "Co", "Co", "Al", "Al", "Al", "Al", "Al", "Al", "Al", "Al", "N", "N", "N", "N", "N", "N", "N", "Al", "Al", "Al", "Al", "Al", "Al", "Al", "N", "N", "N", "N", "N", "N", "N", "Al", "Al", "Al", "Al", "Al", "Al", "Al", "N", "N", "N", "N", "N", "N", "N", "Al", "Al", "Al", "Al", "Al", "Al", "Al", "N", "N", "N", "N", "N", "N", "N", "Al", "Al", "Al", "Al", "Al", "Al", "Al", "N", "N", "N", "N", "N", "N", "N", "Al", "Al", "Al", "Al", "Al", "Al", "Al", "N", "N", "N", "N", "N", "N", "N", "Al", "Al", "Al", "Al", "Al", "Al", "Al", "N", "N", "N", "N", "N", "N", "N", "Al", "Al", "Al", "Al", "Al", "Al", "Al", "N", "N", "N", "N", "N", "N", "N", "Al", "Al", "Al", "Al", "Al", "Al", "Al", "N", "N", "N", "N", "N", "N", "N", "Al", "Al", "Al", "Al", "Al", "Al", "Al", "Co", "Co", "Al", "Al", "Al", "Al", "Al", "Al", "Al", "Al", "Co", "Co", "Co", "Co", "Co", "Co", "Co", "Co", "Al", "Al", "Al", "Al", "Al", "Al", "Al", "Al", "Co", "Co", "Co", "Co", "Co", "Co", "Co", "Co", "Al", "Al", "Al", "Al", "Al", "Al", "Al", "Al", "Co", "Co", "Co", "Co", "Co", "Co", "Co", "Co"], "cartesian_positions_angstrom": [[-1.727, 2.761, -15.2], [-4.465, 2.76, -15.199], [-1.732, 0.07, -15.179], [-4.459, 0.07, -15.178], [-9.879, 0.071, -15.168], [-7.178, 2.76, -15.167], [-9.884, 2.76, -15.159], [-7.173, 0.071, -15.159], [-3.096, 4.07, -13.699], [-3.095, 1.447, -13.695], [-0.383, 4.085, -13.665], [-5.806, -1.294, -13.661], [-0.381, 1.432, -13.662], [-5.808, 1.431, -13.657], [-8.531, 1.413, -13.64], [-8.528, -1.276, -13.641], [-1.824, 0.081, -12.283], [-4.358, 0.08, -12.278], [-1.69, 2.759, -12.213], [-4.508, 2.759, -12.211], [-10.064, 2.766, -12.206], [-6.997, 0.074, -12.202], [-7.313, 2.761, -12.188], [-9.754, 0.071, -12.19], [-3.106, 0.008, -10.43], [-10.828, 2.694, -10.334], [-6.254, 0.004, -10.328], [-1.566, 2.683, -10.285], [-7.724, 2.688, -10.278], [-4.642, 2.683, -10.284], [-9.356, -0.002, -10.278], [-3.105, 1.782, -9.678], [-4.676, -0.916, -9.675], [-1.535, 4.464, -9.676], [-0.017, 1.783, -9.654], [-6.194, 1.782, -9.652], [-9.289, 1.778, -9.646], [-7.793, -0.911, -9.645], [-4.656, -0.892, -7.809], [-1.554, 4.488, -7.81], [-3.105, 1.784, -7.802], [-0.006, 1.789, -7.783], [-6.204, 1.79, -7.782], [-9.312, 1.793, -7.78], [-7.769, -0.897, -7.778], [-1.557, 2.688, -7.171], [-4.653, 2.687, -7.17], [-3.106, 0.001, -7.167], [-6.213, -0.001, -7.162], [-10.869, -2.69, -7.162], [-9.324, -0.002, -7.156], [-7.759, 2.688, -7.156], [-9.32, -0.002, -5.278], [-6.209, -0.003, -5.283], [-7.763, 2.688, -5.278], [-3.106, -0.002, -5.288], [-4.656, 2.691, -5.289], [-0.003, -0.003, -5.284], [-1.556, 2.691, -5.29], [-0.003, 1.792, -4.67], [-7.765, -0.897, -4.668], [-9.318, 1.792, -4.668], [-4.658, -0.898, -4.668], [-6.209, 1.792, -4.67], [-1.554, 4.482, -4.669], [-3.106, 1.793, -4.671], [0.0, 1.793, -2.781], [-7.765, -0.897, -2.781], [-9.318, 1.793, -2.781], [-4.659, -0.897, -2.781], [-6.212, 1.793, -2.781], [-1.553, 4.483, -2.781], [-3.106, 1.793, -2.781], [-9.318, 0.0, -2.193], [-6.212, 0.0, -2.193], [-7.765, 2.69, -2.193], [-3.106, 0.0, -2.193], [-4.659, 2.69, -2.193], [0.0, 0.0, -2.193], [-1.553, 2.69, -2.193], [-9.318, 0.0, -0.294], [-6.212, 0.0, -0.294], [-7.765, 2.69, -0.294], [-3.106, 0.0, -0.294], [-4.659, 2.69, -0.294], [0.0, 0.0, -0.294], [-1.553, 2.69, -0.294], [0.0, 1.793, 0.294], [-7.765, -0.897, 0.294], [-9.318, 1.793, 0.294], [-4.659, -0.897, 0.294], [-6.212, 1.793, 0.294], [-1.553, 4.483, 0.294], [-3.106, 1.793, 0.294], [0.0, 1.793, 2.193], [-7.765, -0.897, 2.193], [-9.318, 1.793, 2.193], [-4.659, -0.897, 2.193], [-6.212, 1.793, 2.193], [-1.553, 4.483, 2.193], [-3.106, 1.793, 2.193], [-9.318, 0.0, 2.781], [-6.212, 0.0, 2.781], [-7.765, 2.69, 2.781], [-3.106, 0.0, 2.781], [-4.659, 2.69, 2.781], [0.0, 0.0, 2.781], [-1.553, 2.69, 2.781], [-9.318, -0.002, 4.693], [-6.212, 0.002, 4.688], [-7.762, 2.691, 4.687], [-3.109, 0.001, 4.687], [-4.659, 2.691, 4.688], [-0.0, -0.001, 4.7], [-1.553, 2.688, 4.693], [-0.0, 1.796, 5.262], [-7.761, -0.897, 5.26], [-9.309, 1.793, 5.257], [-4.662, -0.896, 5.264], [-6.21, 1.794, 5.264], [-1.562, 4.483, 5.257], [-3.111, 1.792, 5.261], [-6.208, 1.798, 7.175], [-4.662, -0.892, 7.176], [-1.567, 4.481, 7.176], [-3.107, 1.794, 7.177], [-9.303, 1.792, 7.176], [-7.764, -0.896, 7.176], [-10.87, -0.894, 7.196], [0.0, 5.359, 7.702], [-1.567, 2.693, 7.727], [-9.303, 0.003, 7.727], [-6.212, 0.007, 7.744], [-4.66, 2.696, 7.746], [-3.122, 0.006, 7.75], [-7.748, 2.696, 7.75], [-0.0, 5.34, 9.612], [-6.223, 0.01, 9.65], [-4.651, 2.7, 9.652], [-9.308, -0.003, 9.665], [-1.564, 2.687, 9.665], [-7.748, 2.7, 9.678], [-3.126, 0.011, 9.679], [-0.0, 1.726, 10.091], [-1.567, 4.513, 10.232], [-9.306, 1.823, 10.234], [-7.731, -0.893, 10.283], [-4.688, -0.896, 10.275], [-3.142, 1.797, 10.283], [-6.188, 1.792, 10.279], [-9.476, 0.0, 11.73], [-1.396, 2.69, 11.731], [-5.444, 1.358, 13.002], [-5.428, -1.332, 13.002], [-8.102, 1.357, 13.017], [-2.769, 4.046, 13.018], [-0.001, 4.079, 13.034], [-10.871, -1.367, 13.056], [-8.115, -1.337, 13.059], [-2.756, 1.352, 13.059], [-9.49, 0.019, 14.498], [-1.381, 2.709, 14.498], [-6.794, 2.706, 14.529], [-4.077, 0.017, 14.528], [-9.507, 2.699, 14.537], [-1.364, 0.009, 14.536], [-6.758, 0.016, 14.552], [-4.114, 2.705, 14.551], [-10.871, -1.33, 15.982], [-10.871, 1.359, 15.986], [-8.148, -1.33, 16.001], [-2.724, 1.36, 15.999], [-2.727, 4.049, 15.999], [-8.145, 1.36, 16.001], [-5.436, -1.33, 16.022], [-5.435, 1.36, 16.022], [-6.796, 0.014, 17.491], [-9.515, 0.015, 17.452], [-1.358, 2.704, 17.451], [-4.074, 2.704, 17.489], [-6.797, 2.704, 17.492], [-9.514, 2.704, 17.474], [-1.359, 0.014, 17.473], [-4.073, 0.014, 17.491], [-5.433, -1.33, 18.946], [-8.161, -1.33, 18.937], [-10.875, -1.33, 18.929], [-2.711, 1.36, 18.939], [-5.433, 1.359, 18.946], [-8.161, 1.359, 18.938], [-10.874, 1.359, 18.931], [-2.71, 4.049, 18.938], [-6.798, 0.012, 20.398], [-9.522, 0.012, 20.398], [-1.356, 2.704, 20.403], [-4.067, 2.706, 20.402], [-6.797, 2.706, 20.398], [-9.522, 2.706, 20.4], [-1.357, 0.014, 20.405], [-4.068, 0.012, 20.404]]}, "structure_relaxed_in_r2scan": {"lattice_angstrom": [[0.0, 5.38, 0.0], [-10.871, -2.69, 0.0], [-3.702, -1.387, 37.059]], "species": ["Al", "Al", "Al", "Al", "Al", "Al", "Al", "Al", "Co", "Co", "Co", "Co", "Co", "Co", "Co", "Co", "Al", "Al", "Al", "Al", "Al", "Al", "Al", "Al", "N", "N", "N", "N", "N", "N", "N", "Al", "Al", "Al", "Al", "Al", "Al", "Al", "N", "N", "N", "N", "N", "N", "N", "Al", "Al", "Al", "Al", "Al", "Al", "Al", "N", "N", "N", "N", "N", "N", "N", "Al", "Al", "Al", "Al", "Al", "Al", "Al", "N", "N", "N", "N", "N", "N", "N", "Al", "Al", "Al", "Al", "Al", "Al", "Al", "N", "N", "N", "N", "N", "N", "N", "Al", "Al", "Al", "Al", "Al", "Al", "Al", "N", "N", "N", "N", "N", "N", "N", "Al", "Al", "Al", "Al", "Al", "Al", "Al", "N", "N", "N", "N", "N", "N", "N", "Al", "Al", "Al", "Al", "Al", "Al", "Al", "N", "N", "N", "N", "N", "N", "N", "Al", "Al", "Al", "Al", "Al", "Al", "Al", "N", "N", "N", "N", "N", "N", "N", "Al", "Al", "Al", "Al", "Al", "Al", "Al", "Co", "Co", "Al", "Al", "Al", "Al", "Al", "Al", "Al", "Al", "Co", "Co", "Co", "Co", "Co", "Co", "Co", "Co", "Al", "Al", "Al", "Al", "Al", "Al", "Al", "Al", "Co", "Co", "Co", "Co", "Co", "Co", "Co", "Co", "Al", "Al", "Al", "Al", "Al", "Al", "Al", "Al", "Co", "Co", "Co", "Co", "Co", "Co", "Co", "Co"], "cartesian_positions_angstrom": [[-1.721, 2.763, -15.196], [-4.47, 2.762, -15.194], [-1.729, 0.073, -15.174], [-4.46, 0.074, -15.171], [-9.869, 0.074, -15.155], [-7.181, 2.762, -15.151], [-9.88, 2.762, -15.143], [-7.17, 0.074, -15.141], [-3.093, 4.065, -13.7], [-3.094, 1.461, -13.692], [-0.38, 4.083, -13.653], [-5.803, -1.295, -13.643], [-0.375, 1.442, -13.648], [-5.809, 1.44, -13.635], [-8.531, 1.416, -13.607], [-8.524, -1.272, -13.611], [-1.822, 0.08, -12.339], [-4.35, 0.08, -12.322], [-1.687, 2.76, -12.2], [-4.505, 2.76, -12.195], [-10.071, 2.765, -12.196], [-6.984, 0.075, -12.189], [-7.315, 2.761, -12.166], [-9.746, 0.071, -12.168], [-3.111, 0.004, -10.366], [-10.806, 2.692, -10.283], [-6.278, 0.002, -10.275], [-1.568, 2.683, -10.259], [-7.715, 2.691, -10.238], [-4.642, 2.684, -10.256], [-9.366, 0.001, -10.238], [-3.106, 1.783, -9.684], [-4.683, -0.911, -9.685], [-1.533, 4.469, -9.69], [-0.02, 1.782, -9.657], [-6.191, 1.782, -9.654], [-9.278, 1.778, -9.643], [-7.805, -0.911, -9.641], [-4.661, -0.891, -7.787], [-1.552, 4.489, -7.791], [-3.106, 1.787, -7.777], [-0.01, 1.79, -7.758], [-6.202, 1.79, -7.755], [-9.308, 1.792, -7.75], [-7.776, -0.898, -7.748], [-1.559, 2.691, -7.181], [-4.653, 2.691, -7.179], [-3.106, 0.001, -7.182], [-6.215, -0.001, -7.172], [-10.869, -2.69, -7.174], [-9.327, -0.002, -7.163], [-7.757, 2.687, -7.163], [-9.321, -0.001, -5.268], [-6.21, -0.002, -5.274], [-7.763, 2.688, -5.268], [-3.106, -0.001, -5.282], [-4.656, 2.693, -5.28], [-0.002, -0.002, -5.276], [-1.556, 2.693, -5.28], [-0.004, 1.793, -4.68], [-7.765, -0.897, -4.677], [-9.318, 1.793, -4.677], [-4.658, -0.896, -4.678], [-6.209, 1.793, -4.679], [-1.554, 4.483, -4.678], [-3.106, 1.794, -4.681], [0.0, 1.793, -2.781], [-7.765, -0.897, -2.781], [-9.318, 1.793, -2.781], [-4.659, -0.897, -2.781], [-6.212, 1.793, -2.781], [-1.553, 4.483, -2.781], [-3.106, 1.793, -2.781], [-9.318, 0.0, -2.193], [-6.212, 0.0, -2.193], [-7.765, 2.69, -2.193], [-3.106, 0.0, -2.193], [-4.659, 2.69, -2.193], [0.0, 0.0, -2.193], [-1.553, 2.69, -2.193], [-9.318, 0.0, -0.294], [-6.212, 0.0, -0.294], [-7.765, 2.69, -0.294], [-3.106, 0.0, -0.294], [-4.659, 2.69, -0.294], [0.0, 0.0, -0.294], [-1.553, 2.69, -0.294], [0.0, 1.793, 0.294], [-7.765, -0.897, 0.294], [-9.318, 1.793, 0.294], [-4.659, -0.897, 0.294], [-6.212, 1.793, 0.294], [-1.553, 4.483, 0.294], [-3.106, 1.793, 0.294], [0.0, 1.793, 2.193], [-7.765, -0.897, 2.193], [-9.318, 1.793, 2.193], [-4.659, -0.897, 2.193], [-6.212, 1.793, 2.193], [-1.553, 4.483, 2.193], [-3.106, 1.793, 2.193], [-9.318, 0.0, 2.781], [-6.212, 0.0, 2.781], [-7.765, 2.69, 2.781], [-3.106, 0.0, 2.781], [-4.659, 2.69, 2.781], [0.0, 0.0, 2.781], [-1.553, 2.69, 2.781], [-9.318, -0.004, 4.678], [-6.214, -0.003, 4.675], [-7.763, 2.687, 4.674], [-3.108, -0.003, 4.674], [-4.658, 2.687, 4.675], [-0.0, -0.004, 4.684], [-1.553, 2.686, 4.678], [-0.0, 1.793, 5.274], [-7.763, -0.902, 5.273], [-9.31, 1.789, 5.27], [-4.661, -0.9, 5.272], [-6.21, 1.79, 5.272], [-1.561, 4.479, 5.27], [-3.108, 1.788, 5.273], [-6.208, 1.787, 7.163], [-4.663, -0.903, 7.163], [-1.568, 4.474, 7.169], [-3.106, 1.783, 7.168], [-9.304, 1.785, 7.169], [-7.765, -0.906, 7.168], [-10.871, -0.899, 7.181], [-0.0, 5.355, 7.728], [-1.566, 2.685, 7.762], [-9.305, -0.005, 7.762], [-6.211, -0.004, 7.77], [-4.66, 2.685, 7.77], [-3.125, -0.006, 7.781], [-7.747, 2.684, 7.781], [-0.001, 5.333, 9.611], [-6.215, -0.01, 9.652], [-4.656, 2.679, 9.652], [-9.308, -0.014, 9.661], [-1.562, 2.676, 9.66], [-7.731, 2.682, 9.685], [-3.142, -0.008, 9.685], [0.0, 1.713, 10.14], [-1.572, 4.512, 10.273], [-9.3, 1.823, 10.273], [-7.726, -0.909, 10.302], [-4.698, -0.931, 10.34], [-3.145, 1.781, 10.3], [-6.175, 1.76, 10.34], [-9.456, 0.008, 11.727], [-1.414, 2.697, 11.726], [-5.451, 1.387, 13.007], [-5.422, -1.303, 13.004], [-8.098, 1.373, 13.031], [-2.773, 4.063, 13.028], [0.0, 4.084, 13.033], [-10.87, -1.34, 13.059], [-8.107, -1.311, 13.078], [-2.764, 1.38, 13.078], [-9.494, 0.036, 14.505], [-1.377, 2.727, 14.503], [-6.794, 2.729, 14.539], [-4.078, 0.039, 14.536], [-9.509, 2.717, 14.541], [-1.361, 0.027, 14.538], [-6.755, 0.036, 14.563], [-4.117, 2.727, 14.561], [-10.872, -1.312, 15.99], [-10.871, 1.376, 15.994], [-8.147, -1.312, 16.011], [-2.724, 1.378, 16.008], [-2.727, 4.068, 16.006], [-8.144, 1.378, 16.01], [-5.434, -1.31, 16.034], [-5.436, 1.38, 16.034], [-6.796, 0.032, 17.51], [-9.516, 0.032, 17.467], [-1.358, 2.722, 17.464], [-4.072, 2.722, 17.508], [-6.798, 2.723, 17.511], [-9.516, 2.722, 17.488], [-1.357, 0.032, 17.485], [-4.071, 0.033, 17.508], [-5.431, -1.313, 18.964], [-8.165, -1.313, 18.955], [-10.876, -1.312, 18.947], [-2.706, 1.377, 18.957], [-5.431, 1.377, 18.964], [-8.165, 1.376, 18.955], [-10.875, 1.375, 18.948], [-2.705, 4.066, 18.956], [-6.799, 0.03, 20.426], [-9.526, 0.029, 20.43], [-1.355, 2.721, 20.438], [-4.063, 2.723, 20.432], [-6.798, 2.723, 20.425], [-9.525, 2.723, 20.431], [-1.355, 0.031, 20.44], [-4.064, 0.029, 20.435]]}}, {"contact_face": "(100)", "contact_strains_percent": [-0.1, -6.8], "area_angstrom2": 66.8, "formula": "Al117Co39N72", "electron_barrier_eV": 2.34, "hole_barrier_eV": 3.27, "interface_energy_J_per_m2": 1.67, "rough_electron_barrier_at_the_opposite_face_eV": 1.64, "k_mesh": [4, 4, 1], "largest_force_eV_per_angstrom": 0.069, "relaxation_settled": true, "thickest_mixed_layer_angstrom": 0.0, "contact_atoms": 84, "contact_atoms_over_3.6_angstrom_from_the_semiconductors": 62, "structure_from_the_learned_potential": {"lattice_angstrom": [[-6.212, 0.0, 0.0], [3.106, -10.759, 0.0], [-1.173, 4.813, 37.013]], "species": ["Al", "Al", "Al", "Al", "Al", "Al", "Al", "Al", "Al", "Co", "Co", "Co", "Co", "Co", "Co", "Co", "Co", "Co", "Al", "Al", "Al", "Al", "Al", "Al", "Al", "Al", "Al", "N", "N", "N", "N", "N", "N", "N", "N", "Al", "Al", "Al", "Al", "Al", "Al", "Al", "Al", "N", "N", "N", "N", "N", "N", "N", "N", "Al", "Al", "Al", "Al", "Al", "Al", "Al", "Al", "N", "N", "N", "N", "N", "N", "N", "N", "Al", "Al", "Al", "Al", "Al", "Al", "Al", "Al", "N", "N", "N", "N", "N", "N", "N", "N", "Al", "Al", "Al", "Al", "Al", "Al", "Al", "Al", "N", "N", "N", "N", "N", "N", "N", "N", "Al", "Al", "Al", "Al", "Al", "Al", "Al", "Al", "N", "N", "N", "N", "N", "N", "N", "N", "Al", "Al", "Al", "Al", "Al", "Al", "Al", "Al", "N", "N", "N", "N", "N", "N", "N", "N", "Al", "Al", "Al", "Al", "Al", "Al", "Al", "Al", "N", "N", "N", "N", "N", "N", "N", "N", "Al", "Al", "Al", "Al", "Al", "Al", "Al", "Al", "N", "N", "N", "N", "N", "N", "N", "N", "Al", "Al", "Al", "Al", "Al", "Al", "Al", "Al", "Co", "Co", "Co", "Al", "Al", "Al", "Al", "Al", "Al", "Al", "Al", "Al", "Co", "Co", "Co", "Co", "Co", "Co", "Co", "Co", "Co", "Al", "Al", "Al", "Al", "Al", "Al", "Al", "Al", "Al", "Co", "Co", "Co", "Co", "Co", "Co", "Co", "Co", "Co", "Al", "Al", "Al", "Al", "Al", "Al", "Al", "Al", "Al", "Co", "Co", "Co", "Co", "Co", "Co", "Co", "Co", "Co"], "cartesian_positions_angstrom": [[-4.723, -2.729, -15.195], [-3.348, -5.129, -15.183], [-6.097, -0.328, -15.181], [-2.303, -1.53, -15.17], [-0.928, -3.926, -15.169], [-1.962, -7.515, -15.158], [1.836, -8.701, -15.157], [-0.576, -9.9, -15.153], [0.45, -6.316, -15.153], [-0.38, -2.107, -13.693], [-2.85, -3.352, -13.69], [0.977, -4.495, -13.674], [-4.207, -0.961, -13.673], [-3.861, -6.9, -13.661], [-2.474, -9.313, -13.659], [1.343, -10.493, -13.655], [-1.464, -5.728, -13.652], [-0.06, -8.111, -13.634], [-2.263, -1.623, -12.277], [-0.992, -3.847, -12.276], [-4.725, -2.726, -12.214], [-6.143, -0.253, -12.204], [-0.482, -10.074, -12.206], [-3.305, -5.204, -12.203], [0.344, -6.149, -12.204], [1.75, -8.555, -12.187], [-1.88, -7.664, -12.186], [-1.566, -2.697, -10.425], [-0.032, -10.723, -10.339], [0.022, -5.425, -10.336], [-4.657, -2.688, -10.286], [-1.579, -8.03, -10.283], [1.579, -8.119, -10.282], [-6.199, -0.027, -10.281], [-3.116, -5.358, -10.28], [-3.107, -3.577, -9.678], [-1.55, -0.875, -9.676], [0.024, -3.598, -9.677], [-4.652, -0.901, -9.662], [-1.556, -6.251, -9.654], [-0.005, -8.932, -9.648], [1.585, -6.305, -9.648], [-3.084, -8.989, -9.643], [-0.006, -3.59, -7.811], [-1.561, -0.902, -7.809], [-3.102, -3.58, -7.801], [-4.656, -0.901, -7.789], [-1.552, -6.267, -7.782], [1.558, -6.283, -7.781], [-0.003, -8.962, -7.781], [-3.1, -8.976, -7.773], [-4.657, -2.691, -7.171], [-1.556, -2.692, -7.168], [-0.005, -10.758, -7.165], [-3.104, -5.373, -7.163], [-6.211, -0.008, -7.164], [0.002, -5.382, -7.164], [-1.555, -8.064, -7.158], [1.557, -8.076, -7.157], [-1.553, -8.069, -5.278], [-3.106, -5.378, -5.283], [-4.66, -2.693, -5.289], [1.553, -8.071, -5.278], [0.001, -5.378, -5.284], [-1.552, -2.69, -5.288], [-3.105, -0.002, -5.284], [-0.002, -0.005, -5.284], [-3.106, -8.968, -4.67], [1.554, -6.276, -4.67], [0.0, -3.587, -4.67], [-0.0, -8.966, -4.669], [-1.553, -6.275, -4.67], [-3.106, -3.586, -4.671], [-4.66, -0.899, -4.672], [-1.554, -0.898, -4.669], [-3.106, -8.966, -2.781], [1.553, -6.276, -2.781], [0.0, -3.586, -2.781], [0.0, -8.966, -2.781], [-1.553, -6.276, -2.781], [-3.106, -3.586, -2.781], [-4.659, -0.897, -2.781], [-1.553, -0.897, -2.781], [-1.553, -8.069, -2.193], [-3.106, -5.38, -2.193], [-4.659, -2.69, -2.193], [1.553, -8.069, -2.193], [0.0, -5.38, -2.193], [-1.553, -2.69, -2.193], [-3.106, 0.0, -2.193], [0.0, 0.0, -2.193], [-1.553, -8.069, -0.294], [-3.106, -5.38, -0.294], [-4.659, -2.69, -0.294], [1.553, -8.069, -0.294], [0.0, -5.38, -0.294], [-1.553, -2.69, -0.294], [-3.106, 0.0, -0.294], [0.0, 0.0, -0.294], [-3.106, -8.966, 0.294], [1.553, -6.276, 0.294], [0.0, -3.586, 0.294], [0.0, -8.966, 0.294], [-1.553, -6.276, 0.294], [-3.106, -3.586, 0.294], [-4.659, -0.897, 0.294], [-1.553, -0.897, 0.294], [-3.106, -8.966, 2.193], [1.553, -6.276, 2.193], [0.0, -3.586, 2.193], [0.0, -8.966, 2.193], [-1.553, -6.276, 2.193], [-3.106, -3.586, 2.193], [-4.659, -0.897, 2.193], [-1.553, -0.897, 2.193], [-1.553, -8.069, 2.781], [-3.106, -5.38, 2.781], [-4.659, -2.69, 2.781], [1.553, -8.069, 2.781], [0.0, -5.38, 2.781], [-1.553, -2.69, 2.781], [-3.106, 0.0, 2.781], [0.0, 0.0, 2.781], [-1.553, -8.07, 4.694], [-3.103, -5.374, 4.693], [-4.662, -2.689, 4.69], [1.554, -8.068, 4.697], [0.006, -5.376, 4.69], [-1.552, -2.69, 4.692], [-3.11, -0.007, 4.692], [-0.005, -0.002, 4.693], [-3.105, -8.972, 5.254], [1.558, -6.27, 5.256], [0.0, -3.583, 5.268], [0.0, -8.975, 5.25], [-1.547, -6.27, 5.247], [-3.108, -3.576, 5.264], [-4.666, -0.9, 5.266], [-1.557, -0.901, 5.268], [-1.538, -6.266, 7.161], [0.003, -8.978, 7.166], [-3.11, -3.568, 7.178], [-3.104, -8.97, 7.181], [-4.678, -0.898, 7.186], [1.568, -6.27, 7.186], [-1.561, -0.9, 7.191], [0.0, -3.588, 7.191], [-1.54, -8.059, 7.694], [1.547, -8.074, 7.694], [-3.081, -5.354, 7.716], [0.008, -5.376, 7.73], [-3.123, -0.014, 7.744], [-0.014, -0.007, 7.743], [-1.554, -2.694, 7.762], [-4.665, -2.686, 7.768], [-1.529, -8.049, 9.605], [1.549, -8.067, 9.621], [-3.05, -5.344, 9.631], [-3.151, -0.021, 9.669], [0.032, -5.39, 9.675], [3.071, -10.747, 9.685], [-1.547, -2.702, 9.685], [-4.682, -2.683, 9.692], [-3.066, -8.908, 10.117], [1.649, -6.258, 10.123], [-0.03, -8.987, 10.215], [-1.554, -6.284, 10.239], [-1.614, -0.922, 10.267], [-0.003, -3.594, 10.289], [-4.692, -0.905, 10.309], [-3.114, -3.561, 10.317], [1.538, -8.074, 11.72], [2.948, -10.541, 11.75], [0.124, -5.614, 11.749], [-3.132, -2.702, 13.032], [-1.735, -5.021, 13.021], [0.978, -9.941, 13.023], [-0.381, -7.514, 13.03], [-4.134, -6.204, 13.04], [-2.775, -8.641, 13.051], [-4.535, -0.348, 13.072], [-0.743, -1.556, 13.078], [0.694, -3.833, 13.084], [1.526, -8.076, 14.492], [0.142, -5.667, 14.499], [2.903, -10.485, 14.507], [-2.26, -6.868, 14.523], [-2.651, -0.912, 14.544], [-0.894, -9.274, 14.532], [-3.613, -4.483, 14.564], [-1.248, -3.274, 14.572], [-5.018, -2.124, 14.576], [-4.521, -0.303, 16.009], [1.003, -9.869, 15.981], [-2.79, -8.669, 15.978], [-3.134, -2.694, 16.031], [-0.723, -1.499, 16.011], [-1.747, -5.088, 16.009], [0.665, -3.897, 16.012], [-0.372, -7.476, 15.979], [-4.166, -6.284, 15.982], [-2.616, -0.897, 17.478], [2.902, -10.46, 17.449], [-0.891, -9.267, 17.466], [-1.234, -3.296, 17.482], [-5.032, -2.099, 17.482], [0.149, -5.691, 17.45], [-3.65, -4.496, 17.479], [1.526, -8.076, 17.44], [-2.269, -6.883, 17.467], [-4.516, -0.303, 18.922], [1.005, -9.865, 18.916], [-2.789, -8.673, 18.915], [-3.134, -2.696, 18.928], [-0.72, -1.5, 18.923], [-1.752, -5.089, 18.924], [0.662, -3.896, 18.924], [-0.372, -7.477, 18.916], [-4.168, -6.287, 18.918], [-2.614, -0.905, 20.379], [2.902, -10.469, 20.37], [-0.889, -9.271, 20.373], [-1.234, -3.296, 20.383], [-5.034, -2.102, 20.377], [0.147, -5.684, 20.376], [-3.648, -4.489, 20.378], [1.525, -8.075, 20.369], [-2.266, -6.878, 20.374]]}, "structure_relaxed_in_r2scan": {"lattice_angstrom": [[-6.212, 0.0, 0.0], [3.106, -10.759, 0.0], [-1.183, 4.807, 37.031]], "species": ["Al", "Al", "Al", "Al", "Al", "Al", "Al", "Al", "Al", "Co", "Co", "Co", "Co", "Co", "Co", "Co", "Co", "Co", "Al", "Al", "Al", "Al", "Al", "Al", "Al", "Al", "Al", "N", "N", "N", "N", "N", "N", "N", "N", "Al", "Al", "Al", "Al", "Al", "Al", "Al", "Al", "N", "N", "N", "N", "N", "N", "N", "N", "Al", "Al", "Al", "Al", "Al", "Al", "Al", "Al", "N", "N", "N", "N", "N", "N", "N", "N", "Al", "Al", "Al", "Al", "Al", "Al", "Al", "Al", "N", "N", "N", "N", "N", "N", "N", "N", "Al", "Al", "Al", "Al", "Al", "Al", "Al", "Al", "N", "N", "N", "N", "N", "N", "N", "N", "Al", "Al", "Al", "Al", "Al", "Al", "Al", "Al", "N", "N", "N", "N", "N", "N", "N", "N", "Al", "Al", "Al", "Al", "Al", "Al", "Al", "Al", "N", "N", "N", "N", "N", "N", "N", "N", "Al", "Al", "Al", "Al", "Al", "Al", "Al", "Al", "N", "N", "N", "N", "N", "N", "N", "N", "Al", "Al", "Al", "Al", "Al", "Al", "Al", "Al", "N", "N", "N", "N", "N", "N", "N", "N", "Al", "Al", "Al", "Al", "Al", "Al", "Al", "Al", "Co", "Co", "Co", "Al", "Al", "Al", "Al", "Al", "Al", "Al", "Al", "Al", "Co", "Co", "Co", "Co", "Co", "Co", "Co", "Co", "Co", "Al", "Al", "Al", "Al", "Al", "Al", "Al", "Al", "Al", "Co", "Co", "Co", "Co", "Co", "Co", "Co", "Co", "Co", "Al", "Al", "Al", "Al", "Al", "Al", "Al", "Al", "Al", "Co", "Co", "Co", "Co", "Co", "Co", "Co", "Co", "Co"], "cartesian_positions_angstrom": [[-4.722, -2.73, -15.189], [-3.348, -5.134, -15.176], [-6.096, -0.326, -15.173], [-2.302, -1.532, -15.162], [-0.928, -3.927, -15.163], [-1.96, -7.521, -15.144], [1.836, -8.7, -15.142], [-0.572, -9.904, -15.138], [0.45, -6.316, -15.138], [-0.371, -2.101, -13.688], [-2.858, -3.362, -13.684], [0.98, -4.492, -13.659], [-4.212, -0.964, -13.658], [-3.862, -6.898, -13.639], [-2.476, -9.314, -13.637], [1.348, -10.489, -13.635], [-1.468, -5.737, -13.637], [-0.059, -8.113, -13.608], [-2.258, -1.627, -12.328], [-0.988, -3.844, -12.33], [-4.72, -2.725, -12.2], [-6.142, -0.254, -12.188], [-0.472, -10.085, -12.198], [-3.296, -5.202, -12.187], [0.343, -6.139, -12.199], [1.751, -8.549, -12.171], [-1.871, -7.67, -12.172], [-1.557, -2.69, -10.36], [-0.047, -10.698, -10.284], [0.04, -5.443, -10.286], [-4.656, -2.686, -10.261], [-1.587, -8.019, -10.246], [1.584, -8.123, -10.245], [-6.202, -0.028, -10.253], [-3.112, -5.35, -10.25], [-3.104, -3.57, -9.684], [-1.562, -0.871, -9.688], [0.024, -3.603, -9.689], [-4.657, -0.9, -9.668], [-1.553, -6.245, -9.658], [-0.01, -8.919, -9.649], [1.598, -6.31, -9.648], [-3.082, -8.992, -9.647], [-0.005, -3.594, -7.79], [-1.566, -0.897, -7.787], [-3.104, -3.58, -7.776], [-4.659, -0.902, -7.765], [-1.553, -6.265, -7.758], [1.564, -6.287, -7.755], [-0.007, -8.954, -7.754], [-3.099, -8.978, -7.75], [-4.66, -2.692, -7.183], [-1.555, -2.689, -7.184], [-0.008, -10.754, -7.178], [-3.103, -5.371, -7.171], [-6.214, -0.01, -7.176], [0.006, -5.384, -7.176], [-1.558, -8.06, -7.166], [1.558, -8.077, -7.165], [-1.554, -8.066, -5.268], [-3.106, -5.375, -5.273], [-4.661, -2.692, -5.281], [1.554, -8.07, -5.269], [0.003, -5.377, -5.276], [-1.552, -2.688, -5.283], [-3.107, 0.001, -5.277], [-0.003, -0.004, -5.276], [-3.106, -8.968, -4.679], [1.555, -6.276, -4.68], [-0.0, -3.586, -4.68], [-0.001, -8.965, -4.679], [-1.552, -6.273, -4.679], [-3.106, -3.584, -4.681], [-4.66, -0.898, -4.682], [-1.555, -0.897, -4.68], [-3.106, -8.966, -2.781], [1.553, -6.276, -2.781], [0.0, -3.586, -2.781], [0.0, -8.966, -2.781], [-1.553, -6.276, -2.781], [-3.106, -3.586, -2.781], [-4.659, -0.897, -2.781], [-1.553, -0.897, -2.781], [-1.553, -8.069, -2.193], [-3.106, -5.38, -2.193], [-4.659, -2.69, -2.193], [1.553, -8.069, -2.193], [0.0, -5.38, -2.193], [-1.553, -2.69, -2.193], [-3.106, 0.0, -2.193], [0.0, 0.0, -2.193], [-1.553, -8.069, -0.294], [-3.106, -5.38, -0.294], [-4.659, -2.69, -0.294], [1.553, -8.069, -0.294], [0.0, -5.38, -0.294], [-1.553, -2.69, -0.294], [-3.106, 0.0, -0.294], [0.0, 0.0, -0.294], [-3.106, -8.966, 0.294], [1.553, -6.276, 0.294], [0.0, -3.586, 0.294], [0.0, -8.966, 0.294], [-1.553, -6.276, 0.294], [-3.106, -3.586, 0.294], [-4.659, -0.897, 0.294], [-1.553, -0.897, 0.294], [-3.106, -8.966, 2.193], [1.553, -6.276, 2.193], [0.0, -3.586, 2.193], [0.0, -8.966, 2.193], [-1.553, -6.276, 2.193], [-3.106, -3.586, 2.193], [-4.659, -0.897, 2.193], [-1.553, -0.897, 2.193], [-1.553, -8.069, 2.781], [-3.106, -5.38, 2.781], [-4.659, -2.69, 2.781], [1.553, -8.069, 2.781], [0.0, -5.38, 2.781], [-1.553, -2.69, 2.781], [-3.106, 0.0, 2.781], [0.0, 0.0, 2.781], [-1.551, -8.067, 4.679], [-3.102, -5.373, 4.678], [-4.659, -2.686, 4.676], [1.555, -8.066, 4.68], [0.007, -5.376, 4.676], [-1.55, -2.687, 4.678], [-3.107, -0.002, 4.678], [-0.002, 0.002, 4.678], [-3.104, -8.968, 5.268], [1.559, -6.27, 5.271], [0.003, -3.583, 5.276], [0.003, -8.971, 5.264], [-1.546, -6.268, 5.262], [-3.105, -3.576, 5.274], [-4.663, -0.897, 5.276], [-1.553, -0.898, 5.278], [-1.537, -6.263, 7.156], [0.007, -8.973, 7.16], [-3.106, -3.567, 7.167], [-3.102, -8.968, 7.169], [-4.672, -0.895, 7.173], [1.568, -6.269, 7.175], [-1.556, -0.898, 7.178], [0.005, -3.588, 7.174], [-1.539, -8.057, 7.725], [1.553, -8.07, 7.739], [-3.081, -5.351, 7.751], [0.012, -5.374, 7.769], [-3.116, -0.01, 7.771], [-0.009, -0.003, 7.777], [-1.546, -2.693, 7.786], [-4.661, -2.684, 7.792], [-1.523, -8.042, 9.607], [1.563, -8.059, 9.63], [-3.049, -5.324, 9.643], [-3.136, -0.018, 9.667], [0.04, -5.384, 9.667], [3.081, -10.741, 9.676], [-1.534, -2.699, 9.678], [-4.665, -2.676, 9.687], [-3.051, -8.902, 10.168], [1.659, -6.246, 10.174], [-0.026, -8.987, 10.265], [-1.554, -6.275, 10.279], [-1.602, -0.927, 10.308], [0.015, -3.584, 10.326], [-4.677, -0.899, 10.331], [-3.096, -3.536, 10.376], [1.531, -8.078, 11.727], [2.96, -10.567, 11.747], [0.105, -5.594, 11.744], [-3.138, -2.724, 13.035], [-1.752, -5.039, 13.045], [0.986, -9.948, 13.037], [-0.388, -7.513, 13.036], [-4.168, -6.215, 13.061], [-2.789, -8.658, 13.063], [-4.535, -0.365, 13.092], [-0.752, -1.564, 13.101], [0.671, -3.843, 13.114], [1.514, -8.085, 14.505], [0.125, -5.679, 14.517], [2.898, -10.494, 14.52], [-2.275, -6.881, 14.542], [-2.658, -0.921, 14.565], [-0.904, -9.28, 14.546], [-3.63, -4.497, 14.583], [-1.263, -3.285, 14.595], [-5.023, -2.134, 14.597], [-4.529, -0.309, 16.03], [0.996, -9.877, 15.998], [-2.8, -8.68, 15.998], [-3.142, -2.706, 16.052], [-0.729, -1.506, 16.03], [-1.758, -5.101, 16.031], [0.653, -3.909, 16.032], [-0.382, -7.486, 15.998], [-4.179, -6.295, 16.002], [-2.626, -0.906, 17.503], [2.893, -10.471, 17.477], [-0.899, -9.275, 17.492], [-1.243, -3.304, 17.508], [-5.042, -2.109, 17.507], [0.138, -5.7, 17.478], [-3.66, -4.506, 17.508], [1.516, -8.086, 17.469], [-2.281, -6.893, 17.493], [-4.526, -0.31, 18.95], [0.997, -9.873, 18.946], [-2.798, -8.682, 18.944], [-3.142, -2.705, 18.956], [-0.728, -1.508, 18.952], [-1.759, -5.1, 18.952], [0.652, -3.908, 18.953], [-0.381, -7.485, 18.946], [-4.178, -6.297, 18.947], [-2.624, -0.917, 20.421], [2.891, -10.481, 20.413], [-0.899, -9.281, 20.415], [-1.244, -3.304, 20.426], [-5.044, -2.112, 20.417], [0.137, -5.69, 20.421], [-3.657, -4.496, 20.419], [1.516, -8.083, 20.412], [-2.276, -6.884, 20.417]]}}], "notes_on_the_results": {"notes": ["the search could add or remove atoms at the chemical potentials given, as if from a reservoir, and the interface energy includes what that gained; had the two crystals been their only source, with pure elements left over, the same cells would give 2.10 J/m², or less if those elements reacted in turn"]}, "run_times": ["structure search with the learned potential PET-MAD, 7 runs (110 to 255 atoms): 451 to 1,264 s each on 16 vCPUs (AMD EPYC, Intel Xeon).", "r²SCAN relaxation in our DFT code, 3 runs (200 to 255 atoms): 150 to 549 s each on 16 vCPUs (AMD EPYC, Intel Xeon).", "r²SCAN single point in our DFT code (255 atoms): 1,874 s on 16 vCPUs (AMD EPYC).", "r²SCAN single point in our DFT code, 2 runs (200 to 228 atoms): 203 to 227 s each on 16 vCPUs (AMD EPYC)."]}